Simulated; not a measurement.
{"formula": "CrVTe4", "space_group": "C2/m", "property": "orbital make-up of the electronic states", "method": {"name": "r²SCAN+rVV10, with Löwdin's projections of the states", "program": "our DFT code", "known_error": "In our tests on 61 crystals, our DFT code and VASP agreed within 0.05 eV on a centre and 1 point on a share nine times in ten, but another choice of orbitals often changes a share by 10 to 60% of itself, and typically moves a centre by 0.1 eV, or by 0.3 for an early metal's d and 0.7 for a metal's p."}, "notes": ["Our DFT code projects the states on free atoms' orbitals, made orthogonal by Löwdin's method, and our own script averages over energy, so counts and shares are approximate.", "A shell's centre is the mean energy of the middle 80% of its filled states, over all its element's atoms, and its marks are the means around their 10% and 90% points. Its count includes its share of the bonds, so a formally empty shell has one too.", "Energies are from the Fermi level, and states are counted down to −17 eV. A shell may have gaps between its marks, so its centre is a mean and needn't be a level. Weight in a distant band can pull a mark far out, and the centre too.", "Densities of states are of both spins, and are converged to about 5%, except beside narrow peaks and in dips. Those at the Fermi level are averaged over about 0.1 eV, so beside a steep edge they take in its tail.", "The rest of the states lies in shells that aren't named, such as most elements' outer s, or in no orbital, as between the atoms. Most metals' empty p shells aren't projected on, so their neighbours' counts and shares take in part of that weight.", "These states are calculated without spin–orbit coupling, which would split Te 5p.", "The remaining notes are on the crystal's structure and ground state.", "r²SCAN+rVV10 can give a metal moments that are too large, or that the real one lacks, and can choose the wrong order."], "values": {"filled_shells": {"Cr 3d": {"electrons_per_atom": 5.0, "centre_eV": -1.85, "lower_mark_eV": -4.1, "upper_mark_eV": -0.7}, "V 3d": {"electrons_per_atom": 3.8, "centre_eV": -1.56, "lower_mark_eV": -4.1, "upper_mark_eV": -0.3}, "Te 5s": {"electrons_per_atom": 1.8, "centre_eV": -10.95, "lower_mark_eV": -11.9, "upper_mark_eV": -8.0}, "Te 5p": {"electrons_per_atom": 4.3, "centre_eV": -2.58, "lower_mark_eV": -4.5, "upper_mark_eV": -0.8}}, "states_at_the_fermi_level_per_eV_per_atom": 0.42, "mean_states_per_eV_per_atom_in_ranges_from_the_fermi_level": {"−1.5 to 0 eV": 0.96, "−0.3 to 0 eV": 0.58, "0 to 0.3 eV": 0.45, "0 to 1.5 eV": 0.38}, "shares_at_the_fermi_level_percent": {"Te 5p": 54, "V 3d": 31, "Cr 3d": 10, "Te 5s": 2, "the rest": 3}, "states_at_the_fermi_level_per_eV_per_atom_of_its_element": {"Cr 3d": 0.26, "V 3d": 0.78, "Te 5s": 0.01, "Te 5p": 0.34}}, "structure": {"cell": {"a": 14.235, "b": 3.72, "c": 6.675, "beta": 118.46}, "sites": [["Cr", "2a", 0, 0, 0], ["V", "2d", 0, 0.5, 0.5], ["Te", "4i", 0.1275, 0, 0.4582], ["Te", "4i", 0.3729, 0, 0.0402]], "relaxed_in": "r²SCAN+rVV10", "starting_structure": "a calculated one from the Alexandria database"}, "ground_state": {"method": "r²SCAN+rVV10", "program": "our DFT code", "energy_above_hull_meV_per_atom": 64, "magnetic_order": "ferromagnetic"}, "notes_on_the_results": {"notes": ["Within 1.5 eV of the Fermi level the density of states, per eV and atom and averaged over about 0.1 eV, is highest (1.32) at the lower end of that range. Within 1.5 eV of the Fermi level it is lowest (0.25) at +1.25 eV."]}, "run_times": {"this_property": ["Our DFT code, r²SCAN+rVV10 single point with density of states (6 atoms, 600 k-points, 3,564-point k-mesh for the density of states, spin-polarised): 1.8 min on 16 vCPUs (AMD EPYC)."]}}